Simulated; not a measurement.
{"formula": "FeTaO4", "space_group": "Pnc2", "property": "magnetic ground state among collinear orders", "method": {"name": "r²SCAN+U (U = 2.5 eV on Fe)", "program": "dft", "known_error": "On oxides and halides with a U in our tests, it told rightly whether a magnet has a net moment or is an antiferromagnet in 158 of 184, missed measured ordered moments by 0.3 μB on average, and gave an order to 10 of 11 that really have none. Its competing phases and elements may have used any of our builds. Put on one zero, their energies agreed within 0.13 meV per atom in nine of ten, but about one magnetic run in fifty ended in another state."}, "notes": ["The moments are spins alone, and a site's is that within a sphere whose radius is about 0.4 of its atom's shortest bond.", "A label such as O2 counts that element's sites, in the structure's order.", "The values with spin–orbit coupling rest on a further run, with no atom moved and the spins started along c. All the others leave it out.", "In our tests on oxides, the gap in r²SCAN with a U missed measured ones by 0.5 eV on average, and was about as often too wide as too narrow."], "caution": "Some of these results are doubtful; see the notes after them.", "structure": {"cell": {"a": 5.005, "b": 4.666, "c": 5.624}, "sites": [["Fe", "2a", 0, 0, 0], ["Ta", "2b", 0.5, 0, 0.3474], ["O", "4c", 0.1775, 0.2245, 0.2809], ["O", "4c", 0.3361, 0.7297, 0.5546]], "relaxed_in": "r²SCAN+U (U = 2.5 eV on Fe)", "starting_structure": "a calculated one from the Alexandria database"}, "values": {"magnetic_order": "antiferromagnetic", "kind_of_order_is_decided_in_this_method": true, "net_moment_μB_per_formula_unit": 0.0, "site_moments_μB": {"Fe": [4.0, -4.0], "O2": [0.07, -0.07]}, "with_spin_orbit": {"sizes_of_spin_moments_μB": {"Fe": 4.0}}, "without_it_on_the_same_k_points": {"sizes_of_spin_moments_μB": {"Fe": 4.0}}, "list_of_orders": [{"order": "the ground state's order (spins opposed in all of the Fe–Fe pairs at 3.66 Å, none at 5.01 Å and none at 5.63 Å)", "energy_meV_per_magnetic_atom": -71}, {"order": "spins opposed in all of the Fe–Fe pairs at 3.66 Å, all at 5.01 Å and none at 5.63 Å", "energy_meV_per_magnetic_atom": -70}, {"order": "spins opposed in half of the Fe–Fe pairs at 3.66 Å, all at 5.01 Å and all at 5.63 Å", "energy_meV_per_magnetic_atom": -39}, {"order": "spins opposed in half of the Fe–Fe pairs at 3.66 Å, none at 5.01 Å and none at 5.63 Å", "energy_meV_per_magnetic_atom": -39}, {"order": "parallel spins", "energy_meV_per_magnetic_atom": 0}]}, "ground_state": {"method": "r²SCAN+U", "program": "dft", "energy_above_hull_meV_per_atom": 13}, "notes_on_the_results": {"notes": ["By their coarse meshes of k-points, the list's energies can be several meV off.", "The crystal lies 13 meV per atom above another structure of this formula, one from the Materials Project in space group P2/c.", "Spins are opposed in all of the Fe–Fe pairs at 3.65 Å and in none at 4.67 Å. The spins form alternating (001) layers, 2.8 Å apart.", "This is the lowest state found from 11 collinear starts. The list's distances and energies, per Fe, are from rougher runs with fewer k-points, on the structure relaxed from parallel spins. With the two compared states relaxed and with the full k-points, this state lies 74 meV per Fe below parallel spins. The list leaves out further states, from −39 up."]}}